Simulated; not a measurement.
{"formula": "LuAu2", "space_group": "I4/mmm", "property": "a structure, formation energy and energy above competing phases from up to four learned potentials", "method": {"name": "a look by learned potentials, starting from the crystal as relaxed in r²SCAN", "program": "UPET 0.3.1; MACE 0.3.16; ASE 3.30", "run_in": "the learned potential PET-MAD", "as_run": ["Learned potentials relaxed the crystal again, with its symmetry kept, so the structure and all values here come from their relaxations and not from DFT's. They give no moments and no gap. This is PET-MAD's structure."], "in_general": "Up to four learned potentials, and not DFT, relax the crystal, its elements and its likeliest competing phases: PET-MAD 1.6 and PET-OMATPES, which learned r²SCAN, and PET-OMat and MACE-MPA-0, which learned PBE. The first that suits it gives the values. None has dispersion or tells magnetic orders apart. For nine in ten dense, nonmagnetic crystals, volume was within 1% of r²SCAN's, and energy above competing phases within 25 meV per atom. ASE relaxes each structure, and our own scripts compare their energies. A gas is taken as a solid, with a fixed correction to r²SCAN's gas in the potentials that learned that functional."}, "notes": ["potential | learned from | space group | volume (Å³ per atom) | formation energy (eV per atom) | height above the lowest mixture (meV per atom)", "Fixed settings of the potentials' relaxations of a crystal and its competing phases, unless a run says otherwise: BFGS moves the atoms and the cell together, in steps of up to 0.15 Å, until the forces are under 0.003 eV/Å or ten energies in a row lie within 0.04 meV per atom. It stops after 300 steps, or fewer in a cell of over 20 atoms, and has then settled only if its energy moved by under 2 meV per atom in the last fifth of those steps."], "values": {"volume_in_a_learned_potential_at_its_own_relaxed_structure_in_Å³_per_atom": 19.67, "formation_energy_in_a_learned_potential_at_its_own_relaxed_structures_in_eV_per_atom": -0.894, "energy_above_competing_phases_in_a_learned_potential_at_its_own_relaxed_structures_in_meV_per_atom": -91}, "structure": {"cell": {"a": 3.652, "c": 8.906}, "sites": [["Lu", "2a", 0, 0, 0], ["Au", "4e", 0, 0, 0.3356]], "relaxed_in": "r²SCAN", "starting_structure": "a calculated one from the Materials Project"}, "notes_on_the_results": {"notes": ["Learned potentials relaxed the crystal again, with its symmetry kept, so the structure and all values here come from their relaxations and not from DFT's. They give no moments and no gap. This is PET-MAD's structure.", "Relaxed LuAu₂: space group I4/mmm, 3 atoms in the primitive cell, 19.67 Å³ per atom, 16.01 g/cm³", "{\"group\": \"I4/mmm\", \"cell\": {\"a\": 3.641, \"c\": 8.905}, \"sites\": [[\"Lu\", \"2a\", 0, 0, 0], [\"Au\", \"4e\", 0, 0, 0.3341]]}", "Neighbours: Lu has 10 Au (8 at 2.97 and 2 at 2.98 Å). Au has 5 Au (1 at 2.95 and 4 at 2.98 Å) and 5 Lu (4 at 2.97 and 1 at 2.98 Å). The shortest Lu–Lu distance is 3.64 Å.", "PET-MAD | r²SCAN | I4/mmm | 19.67 | −0.894 | −91", "PET-OMATPES | r²SCAN | I4/mmm | 19.68 | −0.962 | −101", "PET-OMat | PBE | I4/mmm | 20.07 | −0.911 | −95", "MACE-MPA-0 | PBE | I4/mmm | 20.18 | −0.892 | −87", "Each potential's energies are on its own scale. It relaxed the elements too, and the listed phases that were likeliest to compete: 3 compounds of other formulas. In PET-MAD the energy above these competing phases is −91 meV per atom, which is the height above the mixture.", "In each potential, the lowest mixture is 53% LuAu₃ (from the Materials Project, space group Pmmn) and 47% Lu₃Au₄ (structure by analogy, space group R-3), by atoms.", "Relaxing the crystal took 10 steps in PET-MAD, 4 steps in PET-OMATPES (from PET-MAD's result), 6 steps in PET-OMat and 8 steps in MACE-MPA-0."]}, "run_times": {"this_calculation": ["The learned potentials MACE-MPA-0, PET-MAD, PET-OMat and PET-OMATPES, relaxation in each, 8 runs: from 15 s (3 atoms) to 37 s (8 atoms) on 4 vCPUs (AMD EPYC), summing to 4.0 min."]}}